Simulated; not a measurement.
{"formula": "Na3PaNp3S8", "space_group": "R-3m", "property": "effective masses", "method": {"name": "r²SCAN without spin–orbit coupling or phonons, as the bare bands' conductivity masses, averaged over each edge's carriers at 300 K", "program": "The DFT code and BoltzTraP2 26.3.1"}, "notes": ["A carrier's mass is the harmonic mean over directions.", "The distance to the next band is the least at one k-point, among the states within 0.1 eV of the edge.", "A density-of-states mass is that of one band with both spins which would hold as many carriers.", "The moments are held in their order, which a real crystal may have lost at 300 K. Another order, even of nearly the same energy, can halve or double a heavy mass.", "Values are capped at 50 mₑ. A heavier mass is only rough, and the interpolation's noise can make it far too light.", "In reality an actinide's 5f bands are much changed by spin–orbit coupling and by correlation, which are left out, so the figures for any edge that is made of them are only a rough guide.", "Coordinates of k are in the reciprocal axes of the conventional cell.", "The remaining notes are on the crystal's structure and ground state.", "Few compounds of Pa have been made, so a missing competing phase is likelier than usual.", "A partly filled 5f shell has several states in r²SCAN, and a calculation can end in one that is up to 0.1 eV per atom above the lowest, with another gap and another ranking of the magnetic orders.", "The ground state's moments on protactinium and neptunium are the spins alone, without the orbital moments that spin–orbit coupling brings. The real moments on protactinium and neptunium, and their order, may be quite different, or they may vanish.", "r²SCAN puts the filled 5f levels of protactinium and neptunium too high and the empty ones too low, so the real gap may be much wider than r²SCAN's.", "r²SCAN can choose the wrong magnetic order, or give one to a crystal that really has none."], "caution": "Some of these results are doubtful; see the notes after them.", "structure": {"cell": {"a": 8.221, "c": 19.798}, "sites": [["Na", "9d", 0.5, 0, 0.5], ["Pa", "3a", 0, 0, 0], ["Np", "9e", 0.5, 0, 0], ["S", "6c", 0, 0, 0.2563], ["S", "18h", 0.162, 0.838, 0.075]], "relaxed_in": "r²SCAN", "starting_structure": "a calculated one from the Alexandria database"}, "values": {"electron_mass_mₑ": 1.9, "electron_masses_by_direction_mₑ": {"in the ab plane": 2.3, "along c": 1.3}, "electron_density_of_states_mass_mₑ": 0.89, "effective_density_of_conduction_states_at_300_K_per_cm3": 2.1e+19, "conduction_bottom_at": "Γ", "distance_to_the_next_conduction_band_of_its_spin_eV": 0.1, "distance_to_the_conduction_bottom_of_the_other_spin_eV": 0.5, "hole_mass_mₑ": 23, "hole_masses_by_direction_mₑ": {"in the ab plane": 17, "along c": "over 50"}, "hole_density_of_states_mass_mₑ": 7.4, "effective_density_of_valence_states_at_300_K_per_cm3": 5.1e+20, "valence_top_at": "zone-boundary point k = (0, 0, 1.5)", "distance_to_the_next_valence_band_of_its_spin_eV": 0.55, "distance_to_the_valence_top_of_the_other_spin_eV": 2.51}, "ground_state": {"method": "r²SCAN", "program": "dft", "energy_above_hull_meV_per_atom": 22, "magnetic_order": "ferromagnetic"}, "notes_on_the_results": {"notes": ["Holes, whose edge lies at the zone-boundary point k = (0, 0, 1.5): 17.0 mₑ in the ab plane and 81 along c, with a harmonic mean of 23.0. Their density-of-states mass, that of one band with both spins which would hold as many carriers as all their valleys do, is 7.44 mₑ. At the edge's own wavevector, the next band of its spin lies 0.74 eV lower. Among the states within 0.1 eV of the edge, that vertical distance falls to about 0.55 eV. The other spin's edge lies about 2.51 eV lower.", "The gap of these bands, 0.28 eV, is well under HSE06's, 1.46, so their edges may be other states than the real ones, or have other shapes."], "on_the_method": {"known_error": "We have no test on magnets or on bands as narrow as its holes', whose masses depend strongly on the functional, and whose real carriers often hop as small polarons."}}, "run_times": {"this_property": ["r²SCAN single point with band energies, 5 runs (15 atoms, 6×6×6 k-mesh, spin-polarised): from 64 s (bands at 19 k-points) to 3.2 min (bands at 320 k-points) on 16 vCPUs (Intel Xeon), summing to 10 min.", "BoltzTraP2, band interpolation and Boltzmann transport (15 atoms, 5 bands, 146 irreducible k-points): 4 s on 4 vCPUs (AMD EPYC).", "Together these used 2.7 vCPU-hours."]}}